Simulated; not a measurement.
{"formula": "Ba2RhAu", "space_group": "Amm2", "property": "orbital make-up of the electronic states", "method": {"name": "r²SCAN, with Löwdin's projections of the states", "program": "our DFT code", "known_error": "In our tests on 61 crystals, our DFT code and VASP agreed within 0.05 eV on a centre and 1 point on a share nine times in ten, but another choice of orbitals often changes a share by 10 to 60% of itself, and typically moves a centre by 0.1 eV, or by 0.3 for an early metal's d and 0.7 for a metal's p."}, "notes": ["Our DFT code projects the states on free atoms' orbitals, made orthogonal by Löwdin's method, and our own script averages over energy, so counts and shares are approximate.", "A shell's centre is the mean energy of the middle 80% of its filled states, over all its element's atoms, and its marks are the means around their 10% and 90% points. Its count includes its share of the bonds, so a formally empty shell has one too.", "Energies are from the Fermi level, and states are counted down to −12 eV, or −17 for Ba 5p. A shell may have gaps between its marks, so its centre is a mean and needn't be a level. Weight in a distant band can pull a mark far out, and the centre too.", "Densities of states are of both spins, and are converged to about 5%, except beside narrow peaks and in dips. Those at the Fermi level are averaged over about 0.1 eV, so beside a steep edge they take in its tail.", "The rest of the states lies in shells that aren't named, such as most elements' outer s, or in no orbital, as between the atoms. Most metals' empty p shells aren't projected on, so their neighbours' counts and shares take in part of that weight.", "The empty d shell of Ba is projected on for the shares, and not for the counts.", "The d shell of Ba is wide enough to take in part of the neighbours' states, so its weight at the Fermi level can be too high.", "These states are calculated without spin–orbit coupling, which would split Au 5d and Ba 5p."], "values": {"filled_shells": {"Ba 5p": {"electrons_per_atom": 6.0, "centre_eV": -13.68, "lower_mark_eV": -14.0, "upper_mark_eV": -13.4}, "Rh 4d": {"electrons_per_atom": 9.0, "centre_eV": -1.07, "lower_mark_eV": -2.2, "upper_mark_eV": -0.5}, "Au 5d": {"electrons_per_atom": 9.8, "centre_eV": -4.53, "lower_mark_eV": -4.7, "upper_mark_eV": -4.0}}, "states_at_the_fermi_level_per_eV_per_atom": 0.22, "mean_states_per_eV_per_atom_in_ranges_from_the_fermi_level": {"−1.5 to 0 eV": 1.79, "−0.3 to 0 eV": 0.47, "0 to 0.3 eV": 0.23, "0 to 1.5 eV": 0.62}, "shares_at_the_fermi_level_percent": {"Ba 5d": 35, "Rh 4d": 31, "Au 5d": 4, "the rest": 30}, "states_at_the_fermi_level_per_eV_per_atom_of_its_element": {"Ba 5d": 0.15, "Rh 4d": 0.27, "Au 5d": 0.032}}, "structure": {"cell": {"a": 4.648, "b": 4.543, "c": 11.693}, "sites": [["Ba", "2a", 0, 0, 0], ["Ba", "2b", 0.5, 0, 0.2806], ["Rh", "2a", 0, 0, 0.7049], ["Au", "2b", 0.5, 0, 0.5766]], "relaxed_in": "r²SCAN", "starting_structure": "a calculated one, made by putting other elements into a structure from the Materials Project or the Crystallography Open Database and relaxing it with the learned potential PET-OMat"}, "ground_state": {"method": "r²SCAN", "program": "our DFT code", "energy_above_hull_meV_per_atom": 40, "magnetic_order": "none"}, "notes_on_the_results": {"notes": ["Within 1.5 eV of the Fermi level the density of states, per eV and atom and averaged over about 0.1 eV, is highest (3.44) at −1.20 eV. It stays above half of that from −1.43 to −0.73 eV. Within 1.5 eV of the Fermi level it is lowest (0.17) at +0.05 eV."]}, "run_times": {"this_property": ["Our DFT code, r²SCAN single point with density of states, 2 runs (4 atoms, 648 k-points, 3,584-point k-mesh for the density of states): 28 to 30 s each on 16 vCPUs (AMD EPYC).", "Of these, the runs added for the analysis of the shells (methods run: r²SCAN) used 7.5 vCPU-minutes.", "Of these, the runs added for the analysis of the Fermi level (methods run: r²SCAN) used 8.0 vCPU-minutes.", "A calculation may also rest on runs that weren't added for it."]}}